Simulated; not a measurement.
{"formula": "As2Te2S", "space_group": "R-3m", "property": "Seebeck coefficient against doping and temperature", "of": {"carriers": "holes"}, "method": {"name": "Boltzmann equation at a constant relaxation time, on r²SCAN's bands with spin–orbit coupling and without rVV10", "program": "The DFT code and BoltzTraP2 26.3.1", "known_error": "In our tests on 18 doped crystals with gaps under 1 eV in r²SCAN, it missed 76 measured coefficients by 24 μV/K in the median, and nine in ten by under 100. Our checks add no k-points between the lines that a note describes, so a value can occasionally be off by several times what they show, above all where many bands cross near an edge, as in a supercell."}, "notes": ["The undoped values hang on the gap, and the coefficient above all on the assumption that electrons and holes have the same relaxation time. At 300 K they hold only for a perfect crystal, since a real one's defects can outnumber so few carriers.", "Each mass is that of one parabolic band with as many holes and the same conductivity or Seebeck coefficient. Those are of the holes alone, and count the undoped crystal's own among them.", "The values without an axis are for grains of all orientations side by side.", "While one sign of carrier conducts, the coefficient depends on how the relaxation time changes with energy, and not on its length. The second set of values has scattering in proportion to the density of states, which in doped crystals missed measurements by more, nearly always falling short, and sometimes had the wrong sign.", "Doping only moves the Fermi level in the static crystal's bands, which is crude at 10²¹ per cm³. Phonon drag and polarons are left out, and whether the crystal can be so doped or so heated isn't calculated.", "The remaining notes are on the crystal's structure and ground state.", "Without spin–orbit coupling, a narrow gap in r²SCAN+rVV10 of a compound of Sb, Te, Hg or Tl can be too wide as well as too narrow.", "With spin–orbit coupling a gap in r²SCAN+rVV10 is usually too narrow, so it needn't be nearer the real one than the gap without."], "caution": "Some of these results are doubtful; see the notes after them.", "values": {"net_doping_per_cm3": [1e+18, 1e+19, 1e+20, 1e+21], "seebeck_coefficient_microvolt_per_K": {"300 K": [569, 372, 189, 66], "600 K": [623, 475, 282, 120], "900 K": [21, 433, 338, 159]}, "seebeck_coefficient_with_scattering_by_density_of_states_microvolt_per_K": {"300 K": [503, 308, 131, 18], "600 K": [29, 394, 213, 66], "900 K": [-299, -75, 258, 107]}, "seebeck_coefficient_by_axis_microvolt_per_K": {"a": {"300 K": [574, 378, 194, 72], "600 K": [617, 484, 291, 128], "900 K": [-31, 423, 346, 167]}, "c": {"300 K": [558, 361, 176, 49], "600 K": [637, 453, 259, 93], "900 K": [288, 468, 310, 131]}}, "conductivity_over_relaxation_time_1e18_per_ohm_m_s": {"300 K": [0.075, 0.75, 7.2, 56], "600 K": [0.067, 0.63, 6.2, 52], "900 K": [0.35, 0.63, 5.4, 47]}, "conductivity_over_relaxation_time_by_axis_1e18_per_ohm_m_s": {"a": {"300 K": [0.077, 0.76, 7.4, 63], "600 K": [0.072, 0.68, 6.7, 59], "900 K": [0.43, 0.72, 6.1, 56]}, "c": {"300 K": [0.073, 0.72, 6.7, 42], "600 K": [0.055, 0.53, 5.1, 36], "900 K": [0.17, 0.44, 4.0, 31]}}, "undoped_seebeck_coefficient_microvolt_per_K": {"300 K": -367, "600 K": -127, "900 K": -77}, "undoped_seebeck_coefficient_with_scattering_by_density_of_states_microvolt_per_K": {"300 K": -956, "600 K": -458, "900 K": -298}, "undoped_seebeck_coefficient_by_axis_microvolt_per_K": {"a": {"300 K": -512, "600 K": -206, "900 K": -124}, "c": {"300 K": 497, "600 K": 353, "900 K": 201}}, "undoped_conductivity_over_relaxation_time_1e18_per_ohm_m_s": {"300 K": 2.6e-05, "600 K": 0.025, "900 K": 0.36}, "undoped_conductivity_over_relaxation_time_by_axis_1e18_per_ohm_m_s": {"a": {"300 K": 3.4e-05, "600 K": 0.033, "900 K": 0.46}, "c": {"300 K": 1.1e-05, "600 K": 0.011, "900 K": 0.15}}, "undoped_carriers_of_each_sign_per_cm3": {"300 K": 100000000000000.0, "600 K": 1.4e+17, "900 K": 2.4e+18}, "fermi_level_below_the_valence_band_top_eV": {"300 K": [-0.1, -0.04, 0.03, 0.16], "600 K": [-0.27, -0.15, -0.03, 0.14], "900 K": [-0.38, -0.28, -0.11, 0.11]}, "conductivity_mass_in_electron_masses": {"300 K": [0.37, 0.38, 0.39, 0.51], "600 K": [0.45, 0.45, 0.46, 0.55], "900 K": [0.52, 0.52, 0.53, 0.59]}, "seebeck_mass_in_electron_masses": {"300 K": [1.8, 1.8, 1.9, 2.3], "600 K": [2.0, 2.0, 2.1, 2.3], "900 K": [2.1, 2.1, 2.1, 2.2]}, "highest_power_factor_over_relaxation_time_1e10_W_per_m_K2_s": {"300 K": 28, "600 K": 76, "900 K": 120}, "doping_at_that_power_factor_per_cm3": {"300 K": 2e+20, "600 K": 7e+20, "900 K": 1e+21}, "seebeck_coefficient_at_that_power_factor_microvolt_per_K": {"300 K": 132, "600 K": 140, "900 K": 159}, "gap_of_these_bands_eV": 0.59}, "structure": {"cell": {"a": 3.903, "c": 29.137}, "sites": [["As", "6c", 0, 0, 0.3868], ["Te", "6c", 0, 0, 0.224], ["S", "3a", 0, 0, 0]], "relaxed_in": "r²SCAN+rVV10", "starting_structure": "a calculated one from the Alexandria database"}, "ground_state": {"method": "r²SCAN+rVV10", "program": "dft", "energy_above_hull_meV_per_atom": 31, "magnetic_order": "none"}, "notes_on_the_results": {"notes": ["The undoped crystal's own electrons and holes change the coefficient by 10 μV/K or more up to 10¹⁸ per cm³ at 600 K and up to 10¹⁹ at 900 K, and the second set's often at heavier doping and lower temperature too. Those values hang on the gap, and on giving electrons and holes the same relaxation time. r²SCAN usually makes a gap too narrow. HSE06 gives these bands a gap of 0.81 eV.", "The bands have a gap of 0.59 eV, against a gap of 0.78 eV without spin–orbit coupling.", "Within 0.3 eV of their top, the valence bands have maxima at a point near k = (0, 0.2, 1.49) (6 valleys) and at Γ (one valley, 0.01 eV lower). Here k is in the reciprocal axes of the conventional cell. Valleys with a barrier of under 15 meV between them count as one. Where two bands cross, the interpolation can make the crossing look like a valley.", "The sums count the calculated bands' states within 1.2 eV of the band edges, with BoltzTraP2's limit on the Fermi function's argument (fd._FD_XMAX) set to 60. For the second set, our script finds the mean squared velocity at each energy in bins of 0.005 meV, on up to eight randomly shifted k-meshes.", "BoltzTraP2 interpolated the bands from 1,231 k-points that symmetry leaves distinct, and misses further points near the edges by about 1 meV. The crystal's lattice planes lie up to 9.7 Å apart, so each k-point near a band edge was put on a line of 12 across the zone, at right angles to those planes. As a check, the sums were repeated with lines of half as many, and with a Fourier series that is smoother from one line to the next, each time with other random shifts. That changes the given tables of Seebeck coefficients and conductivities by 2% or less, with a coefficient's size taken as at least 86 μV/K and at most 500.", "The highest power factor is sought among the dopings of 10¹⁷ to 10²¹ per cm³ that give the coefficient the carriers' own sign, and leave the Fermi level within 0.5 eV of the gap. At 900 K it is still rising at one of those limits."]}, "run_times": {"this_property": ["r²SCAN single point, 2 runs (5 atoms): 6 s (100 k-points) and 7 s (432 k-points) on 4 vCPUs.", "r²SCAN single point with band energies, 3 runs (5 atoms, 242 k-points): from 7 s (bands at 38 k-points) to 11 s (bands at 105 k-points) on 4 vCPUs (AMD EPYC), summing to 26 s.", "r²SCAN+SOC single point with band energies, 3 runs (5 atoms, 169 k-points): from 9 s (bands at 49 k-points) to 19 s (bands at 261 k-points) on 16 vCPUs (AMD EPYC), summing to 47 s.", "r²SCAN+SOC single point with band energies, 5 runs (5 atoms, 169 k-points): from 19 s (bands at 27 k-points) to 2.1 min (bands at 188 k-points) on 4 vCPUs, summing to 5.1 min.", "BoltzTraP2, band interpolation and Boltzmann transport, 3 runs (5 atoms, 6 bands): from 42 s to 99 s (both of those: 1,231 irreducible k-points) on 4 vCPUs (AMD EPYC), summing to 3.8 min.", "BoltzTraP2, band interpolation and search for valleys (5 atoms, 6 bands, 486 irreducible k-points): 20 s on 4 vCPUs (AMD EPYC).", "Together these used 52 vCPU-minutes."]}}